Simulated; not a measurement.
{"material": "amorphous SiO₂/largely crystalline HfO₂ with an oxide layer of 75% Ba and 25% B", "family": "dipole layers between amorphous silica and largely crystalline hafnia", "design": {"dopant": "B", "codopant": "Ba", "share": 75}, "added_cations_1e14_per_cm2": {"B": 1.81, "Ba": 5.44}, "method": "Learned potentials made this structure. NEP89 quenched the two films, and PET-MAD relaxed them, and then, with every mass set to 25 u, melted the middle of the stack at 5000 K, held it at 3200 K for 4.5 ps, cooled it to 1400 K in 9 ps and then to 100 K, and relaxed it. r²SCAN at 500 eV (PAW, Γ point, dipole correction) then relaxed it for up to 12 steps, towards 0.12 eV/Å. Atoms tagged 0 stayed where the potentials put them, and those tagged 2 moved as one body. The undoped stacks' and crystalline oxides' values were calculated beforehand in the DFT code, with the same PAW files. A threshold shift is the vacuum step of a blank, which is the same stack with a layer of HfO₂, less this stack's.", "check_against_measurements": "This method missed its check: for six elements, differences between mean shifts were 0.32 V off, where 0.25 was allowed and predicting no change gives 0.44. That supports a large change's direction, and not its size. The other quantities are unchecked. No measured shift was compared for B. No measured shift was compared for Ba.", "limits": "There is no silicon channel, gate metal or fixed charge, and the layer was put at the interface by hand. The potentials have no explicit long-range electrostatics. PET-MAD's energies favour large dipoles more than r²SCAN's do, so it probably exaggerates differences between layers. The slab's free faces can set its gap. The melt's height is fixed by an assumed volume for each oxide, which the added thickness mostly repeats.", "note": "This is one small glass. Its step scatters from glass to glass by 0.6 to 1.2 V, depending on the layer, so only the mean of many is a prediction. A state's shares are as the DFT code divides it among the atoms, and another division would give other shares.", "zero_of_the_shifts": "The blank only adds HfO₂ to HfO₂, which should shift nothing, yet its vacuum step lies 0.26 ± 0.05 V from that of the stack with no layer, for an unknown cause. So the zero of these shifts is unsure by about that much, and those from the blank were mostly more negative than the measured ones.", "threshold_shift_of_all_cells_V": {"mean": -1.201, "standard_error": 0.093, "cells": 127, "mean_from_the_stack_with_no_layer": -0.94}, "r2SCAN": {"vacuum_step_hafnia_less_silica_eV": -0.309, "slab_gap_eV": 3.774, "highest_filled_state_shares": {"Si": 0.02, "O": 0.94, "Hf": 0.0, "B": 0.0, "Ba": 0.03}, "lowest_empty_state_shares": {"Si": 0.12, "O": 0.57, "Hf": 0.12, "B": 0.01, "Ba": 0.17}, "threshold_shift_V": -1.666, "largest_force_left_eV_per_angstrom": 1.89, "dopants": {"B": {"effective_coordination_number": 2.94, "oxygen_bond_angstrom": 1.376, "share_of_its_oxygens_on_Si": 0.0, "share_of_its_oxygens_on_Hf": 1.0}, "Ba": {"effective_coordination_number": 5.36, "oxygen_bond_angstrom": 2.733, "share_of_its_oxygens_on_Si": 0.67, "share_of_its_oxygens_on_Hf": 0.33}}, "Si_O_Si_bridges": 45, "oxygens_on_one_Si": 7, "O_O_bonds": 0}, "structure_from_the_learned_potentials": {"cell_angstrom": [10.5, 10.5, 30.0], "elements": "Si Si O O O Si O Si Si O O Si O O Si O O O O O O Si O O Si Si Si Si O O O Si O O O O Si O Si O O O O O Si O O O Si O O Si O Si O O Si O O O Si O Si O O O O O Si O Si O O O O Hf O Hf O Hf O O Hf O Hf Hf O O Hf O O O Hf O Hf O Hf O O O Hf O Hf O Hf Hf O Hf O O O O O O O O O O O O Hf O O O O Hf Hf O O Hf O O O Hf Hf Hf O Hf O O Hf O O O B Ba Ba O O Ba O O Ba O O O O B Ba O Ba", "tags": "01101100010001111011011010111101100111011111110010010011101000001100010021211111222212222112121221111122111221211121212122121212122221222111221111111111111111111", "positions_angstrom": [[5.265, 9.789, 6.513], [7.457, 5.822, 9.573], [2.875, 8.43, 13.728], [4.364, 3.748, 6.918], [8.503, 5.171, 10.626], [1.233, 8.551, 13.804], [2.082, 4.79, 7.568], [4.171, 7.804, 8.526], [0.012, 1.104, 7.24], [6.628, 9.465, 10.966], [4.382, 6.175, 8.246], [0.307, 8.926, 6.248], [2.952, 1.602, 7.723], [0.049, 2.188, 13.872], [10.039, 7.518, 11.478], [8.253, 2.805, 12.792], [8.19, 6.687, 14.998], [5.263, 8.869, 7.891], [10.408, 3.617, 11.58], [9.156, 0.099, 12.968], [6.665, 4.502, 9.039], [5.691, 8.195, 10.945], [1.76, 2.917, 9.455], [0.81, 10.486, 6.352], [0.125, 0.631, 13.282], [8.231, 9.89, 6.485], [4.206, 9.3, 13.366], [8.432, 5.863, 13.672], [2.701, 5.161, 12.529], [1.07, 0.766, 11.95], [0.596, 0.721, 8.738], [6.568, 3.391, 12.909], [9.673, 4.762, 13.861], [3.448, 6.298, 5.877], [4.139, 8.991, 5.587], [8.837, 7.035, 12.511], [2.654, 1.006, 11.716], [7.117, 4.994, 13.248], [2.056, 1.378, 9.056], [3.662, 0.054, 12.509], [9.393, 8.25, 10.114], [0.142, 7.279, 18.784], [6.504, 6.858, 10.395], [4.941, 4.005, 12.948], [10.086, 4.841, 10.576], [3.02, 2.513, 12.085], [1.498, 8.148, 5.457], [10.365, 4.466, 9.045], [9.733, 3.347, 13.044], [6.758, 9.815, 5.827], [2.825, 8.132, 7.668], [5.65, 3.558, 9.932], [8.307, 6.558, 8.338], [2.994, 7.885, 6.06], [4.278, 8.122, 10.095], [2.888, 0.605, 10.16], [3.632, 4.047, 11.963], [8.932, 0.849, 6.877], [0.573, 8.465, 12.271], [9.318, 9.075, 5.559], [3.603, 5.219, 7.138], [0.397, 2.699, 7.13], [4.455, 2.186, 7.525], [5.073, 0.924, 6.688], [4.27, 4.23, 10.435], [0.34, 6.212, 10.957], [5.297, 2.321, 8.924], [10.45, 8.149, 7.667], [1.056, 3.74, 8.238], [5.127, 8.14, 12.537], [9.045, 8.014, 8.496], [8.076, 9.159, 7.918], [2.123, 5.668, 24.483], [5.624, 1.78, 20.438], [9.118, 5.668, 24.479], [9.063, 8.484, 19.365], [7.404, 7.323, 18.893], [3.939, 5.846, 20.395], [5.626, 7.115, 20.74], [7.376, 0.723, 20.365], [9.112, 2.858, 24.539], [2.117, 0.417, 24.489], [0.37, 1.709, 24.117], [0.374, 0.456, 22.533], [9.063, 3.316, 19.215], [9.125, 9.547, 23.019], [9.123, 0.419, 24.491], [0.369, 3.182, 22.731], [3.871, 6.958, 24.115], [5.628, 2.917, 16.935], [5.618, 4.569, 20.826], [5.62, 8.108, 24.542], [7.333, 5.888, 20.416], [5.616, 0.417, 24.476], [1.977, 8.53, 19.063], [7.378, 0.45, 22.533], [2.121, 4.295, 23.012], [9.178, 1.832, 20.621], [2.179, 4.562, 20.86], [0.374, 4.534, 19.007], [5.615, 3.192, 18.863], [5.649, 9.805, 20.864], [9.116, 4.293, 23.013], [7.356, 5.704, 22.533], [0.368, 5.937, 20.423], [3.849, 0.643, 20.339], [3.862, 9.642, 18.941], [5.614, 4.297, 23.016], [2.123, 2.86, 24.54], [7.395, 4.522, 18.898], [2.121, 8.11, 24.541], [2.459, 7.651, 17.295], [2.073, 9.807, 20.839], [0.364, 1.994, 18.633], [7.375, 8.428, 22.73], [7.386, 9.8, 18.892], [5.616, 5.666, 24.494], [9.121, 9.812, 20.894], [3.858, 0.448, 22.528], [9.088, 4.562, 20.875], [5.621, 9.539, 23.012], [5.613, 2.858, 24.54], [4.728, 7.395, 16.427], [3.872, 8.424, 22.722], [9.105, 7.068, 20.782], [3.866, 1.708, 24.109], [2.239, 3.279, 19.149], [3.868, 3.172, 22.714], [3.879, 4.49, 18.876], [7.37, 6.957, 24.117], [0.374, 8.428, 22.72], [0.375, 5.705, 22.528], [7.363, 3.178, 22.721], [0.393, 0.662, 20.406], [0.373, 6.961, 24.111], [2.122, 9.546, 23.014], [3.875, 5.701, 22.531], [5.696, 8.507, 19.29], [2.076, 1.827, 20.592], [2.15, 7.055, 20.414], [7.366, 1.711, 24.111], [9.126, 8.108, 24.543], [1.645, 3.144, 17.031], [0.648, 7.466, 14.75], [0.412, 2.745, 17.417], [4.25, 6.109, 14.314], [7.493, 8.955, 14.025], [9.681, 3.21, 17.039], [7.509, 2.017, 18.735], [7.711, 1.923, 16.022], [4.239, 7.113, 18.714], [6.432, 2.942, 11.219], [4.032, 1.81, 15.359], [6.239, 2.306, 14.085], [0.939, 10.13, 14.281], [0.308, 9.766, 18.903], [5.086, 9.871, 14.551], [3.813, 7.366, 17.36], [8.168, 0.824, 10.683], [3.778, 1.959, 18.752], [0.034, 5.896, 16.442]]}, "structure_after_r2SCAN": {"cell_angstrom": [10.5, 10.5, 30.0], "elements": "Si Si O O O Si O Si Si O O Si O O Si O O O O O O Si O O Si Si Si Si O O O Si O O O O Si O Si O O O O O Si O O O Si O O Si O Si O O Si O O O Si O Si O O O O O Si O Si O O O O Hf O Hf O Hf O O Hf O Hf Hf O O Hf O O O Hf O Hf O Hf O O O Hf O Hf O Hf Hf O Hf O O O O O O O O O O O O Hf O O O O Hf Hf O O Hf O O O Hf Hf Hf O Hf O O Hf O O O B Ba Ba O O Ba O O Ba O O O O B Ba O Ba", "tags": "01101100010001111011011010111101100111011111110010010011101000001100010021211111222212222112121221111122111221211121212122121212122221222111221111111111111111111", "positions_angstrom": [[5.265, 9.789, 6.513], [7.486, 5.794, 9.582], [2.683, 8.143, 13.844], [4.364, 3.748, 6.918], [8.584, 5.188, 10.618], [1.145, 8.66, 13.841], [2.082, 4.79, 7.568], [4.171, 7.804, 8.526], [0.012, 1.104, 7.24], [6.554, 9.272, 11.18], [4.382, 6.175, 8.246], [0.307, 8.926, 6.248], [2.952, 1.602, 7.723], [0.288, 2.279, 13.776], [10.052, 7.592, 11.454], [8.596, 2.76, 12.516], [7.783, 6.497, 14.774], [5.263, 8.869, 7.891], [10.765, 3.921, 11.614], [9.341, 0.124, 13.19], [6.665, 4.502, 9.039], [5.624, 8.006, 11.053], [1.771, 2.92, 9.448], [0.81, 10.486, 6.352], [0.314, 0.719, 13.207], [8.231, 9.89, 6.485], [4.009, 8.946, 13.32], [8.433, 5.764, 13.531], [3.171, 4.868, 13.15], [1.063, 0.841, 11.761], [0.596, 0.721, 8.738], [6.889, 3.06, 12.772], [9.734, 4.755, 13.879], [3.448, 6.298, 5.877], [4.139, 8.991, 5.587], [8.916, 6.974, 12.476], [2.701, 0.864, 11.679], [7.283, 4.727, 13.02], [2.056, 1.378, 9.056], [3.428, -0.442, 12.276], [9.339, 8.324, 10.116], [1.168, 7.325, 18.26], [6.501, 6.756, 10.432], [5.309, 3.554, 13.104], [10.184, 4.967, 10.534], [3.239, 2.262, 12.306], [1.498, 8.148, 5.457], [10.365, 4.466, 9.045], [9.982, 3.42, 12.938], [6.758, 9.815, 5.827], [2.825, 8.132, 7.668], [5.736, 3.486, 9.971], [8.307, 6.558, 8.338], [2.994, 7.885, 6.06], [4.279, 8.065, 10.099], [2.976, 0.636, 10.102], [3.911, 3.785, 12.294], [8.932, 0.849, 6.877], [0.553, 8.538, 12.267], [9.318, 9.075, 5.559], [3.603, 5.219, 7.138], [0.397, 2.699, 7.13], [4.455, 2.186, 7.525], [5.073, 0.924, 6.688], [4.434, 4.081, 10.733], [0.411, 6.383, 10.796], [5.297, 2.321, 8.924], [10.45, 8.149, 7.667], [1.056, 3.74, 8.238], [4.96, 7.784, 12.551], [9.045, 8.014, 8.496], [8.076, 9.159, 7.918], [3.062, 5.698, 23.967], [6.542, 1.851, 19.957], [10.058, 5.698, 23.964], [10.052, 8.552, 18.787], [8.399, 7.378, 18.35], [4.858, 5.933, 19.903], [6.576, 7.145, 20.118], [8.28, 0.751, 19.856], [10.051, 2.889, 24.023], [3.056, 0.448, 23.973], [1.309, 1.74, 23.601], [1.313, 0.486, 22.018], [9.969, 3.361, 18.747], [10.064, 9.577, 22.504], [10.062, 0.449, 23.975], [1.308, 3.212, 22.215], [4.81, 6.988, 23.6], [6.511, 3.27, 16.431], [6.54, 4.618, 20.297], [6.559, 8.138, 24.027], [8.29, 5.968, 19.902], [6.555, 0.448, 23.96], [2.938, 8.587, 18.622], [8.317, 0.481, 22.017], [3.06, 4.326, 22.496], [10.09, 1.861, 20.125], [3.11, 4.597, 20.352], [1.299, 4.59, 18.499], [6.534, 3.319, 18.39], [6.625, 9.85, 20.313], [10.055, 4.323, 22.498], [8.296, 5.734, 22.018], [1.306, 5.993, 19.921], [4.802, 0.721, 19.844], [4.782, 9.782, 18.464], [6.553, 4.328, 22.5], [3.062, 2.89, 24.024], [8.356, 4.617, 18.393], [3.06, 8.14, 24.026], [3.545, 8.087, 16.644], [3.002, 9.85, 20.343], [1.291, 2.042, 18.165], [8.314, 8.458, 22.215], [8.358, 9.882, 18.313], [6.555, 5.696, 23.978], [10.05, 9.836, 20.361], [4.798, 0.479, 22.012], [10.03, 4.61, 20.38], [6.56, 9.569, 22.496], [6.552, 2.888, 24.024], [6.073, 8.334, 16.601], [4.811, 8.454, 22.207], [10.069, 7.13, 20.228], [4.805, 1.739, 23.594], [3.157, 3.338, 18.653], [4.807, 3.202, 22.199], [4.771, 4.626, 18.344], [8.309, 6.987, 23.602], [1.313, 8.458, 22.205], [1.314, 5.735, 22.013], [8.302, 3.208, 22.205], [1.322, 0.711, 19.902], [1.312, 6.992, 23.596], [3.061, 9.576, 22.498], [4.814, 5.731, 22.016], [6.699, 8.551, 18.668], [3.015, 1.876, 20.078], [3.053, 7.119, 20.02], [8.305, 1.742, 23.596], [10.065, 8.138, 24.027], [2.532, 3.158, 16.525], [0.157, 7.979, 14.868], [1.304, 2.78, 16.952], [5.224, 5.64, 14.775], [7.459, 8.933, 14.188], [10.564, 3.256, 16.617], [8.374, 2.104, 18.262], [8.523, 1.951, 15.608], [4.935, 7.301, 18.286], [6.631, 2.733, 11.099], [4.567, 1.617, 15.415], [6.742, 1.815, 13.765], [1.29, 10.312, 14.139], [1.277, 9.827, 18.404], [4.964, 9.731, 14.329], [4.811, 7.941, 17.026], [8.224, 0.522, 10.855], [4.73, 2.057, 18.221], [0.938, 5.845, 16.008]]}, "run_times": ["melt and quench of 2 cells with the learned potential PET-MAD, 64 runs (161 atoms): 2,412 to 5,776 s each on 4 vCPUs (AMD EPYC, Intel Xeon).", "r²SCAN relaxation, 127 runs (161 atoms): 145 to 1,361 s each on 16 vCPUs (AMD EPYC, Intel Xeon).", "HSE06 single point, 4 runs (161 atoms): 415 to 1,049 s each on 16 vCPUs (AMD EPYC, Intel Xeon)."]}